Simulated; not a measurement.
{"formula": "Ga2S3", "space_group": "P6_1", "property": "point defect", "of": {"defect": "Zn on Ga's site", "site": ["Ga", "6a", 0.0055, 0.3316, 0]}, "method": {"name": "r²SCAN supercell at one k-point, searched from several starting structures in PBEsol, corrected for its size, and set against HSE06's band edges", "program": "VASP 6.6.1, with our DFT code for the band edges and the permittivity, and pydefect 0.10.1 for the correction", "known_error": "Twenty-four acceptors' levels were 0.26 eV from measured ones on average, and mostly too deep, and localised holes were up to 0.8 eV too deep; formation energies were 0.5 eV off for Schottky and Frenkel pairs, nearly all in halides, and a like calculation of neutral oxygen vacancies was 0.8 eV off."}, "notes": ["The remaining notes are on the crystal's structure and ground state.", "The gap in r²SCAN is typically 20 to 30% too narrow, by our tests."], "caution": "Some of these results are doubtful; see the notes after them.", "structure": {"cell": {"a": 6.477, "c": 18.14}, "sites": [["Ga", "6a", 0.0055, 0.3316, 0], ["Ga", "6a", 0.0183, 0.364, 0.6636], ["S", "6a", 0.0014, 0.3457, 0.872], ["S", "6a", 0.0149, 0.3337, 0.5363], ["S", "6a", 0.0138, 0.6744, 0.7113]], "relaxed_in": "r²SCAN", "starting_structure": "a calculated one from the Materials Cloud three-dimensional crystals database, as copied in the data set Massive Atomic Diversity"}, "values": {"host_band_gap_eV": 2.93, "stable_charges": [0, -1], "further_charges_may_be_stable": true, "transition_levels": [{"charges": "0/-1", "above_valence_band_eV": 0.8, "below_conduction_band_eV": 2.13, "kind": "hole localised at the defect"}], "formation_energy_with_fermi_level_at_valence_band_top_eV": {"0": 0.97, "-1": 1.76}, "formation_energy_with_fermi_level_in_mid_gap_eV": 0.3, "growth_for_these_energies": {"favours_the_defect": "most", "chemical_potentials_from_elements_at_0_K_eV": {"Zn": -2.17, "Ga": -2.03}, "in_equilibrium_with": ["elemental S", "solid ZnGa₂S₄ from the Materials Project"]}, "unpaired_electrons": {"0": 1, "-1": 0}, "capture_of_a_carrier": {"charge_before": 0, "captures": "electron", "zero_phonon_line_eV": 2.13, "relaxation_energy_eV": 0.42, "mean_phonon_energy_meV": 33, "huang_rhys_factor": 12.5, "classical_barrier_to_nonradiative_capture_eV": 1.77, "emission_peak_if_radiative_eV": 1.72, "emission_width_at_300_K_eV": 0.37}}, "ground_state": {"method": "r²SCAN", "program": "our DFT code", "energy_above_hull_meV_per_atom": 0, "magnetic_order": "none"}, "notes_on_the_results": {"notes": ["Charges from +1 to −1 were calculated, in a supercell of 90 atoms whose images lie 11.2 Å apart. There, at one mean-value k-point, away from Γ, VASP relaxed ten defect structures with PBEsol, and then, with r²SCAN, the best at each charge that the defect held. A relaxation stops, often at its first step in the second functional, once it is predicted to gain under 4 meV more in the first or 8 meV in the second, and that gain is counted. One that runs out of steps may have up to 50 meV left. The size correction (after Kumagai and Oba) uses a static permittivity of 8.5 to 10.9 by axis. Of two sites it is on the one that is lowest at a charge of −1, by 0.00 eV in PBEsol. Its other charges were started only there, and on another site its levels may differ.", "Aligned by the mean electrostatic potential, HSE06's valence-band top lies 0.42 eV below r²SCAN's, and its conduction-band bottom 0.20 eV above r²SCAN's, whose gap is 2.31 eV with the supercell's settings. Unless it is said below, a deep level stays put while those edges move, so its depth changes by that edge's shift.", "At the level (0/−1) the hole is localised on a single S (one with 1 Ga and 1 Zn neighbours). Its energy is taken from the orbital that it empties, in the distorted cell with that orbital filled, since r²SCAN would spread it out, and moves with the valence-band top from r²SCAN to HSE06. It isn't known whether the defect can turn positive, since no starting structure put a second hole into the first one's distortion.", "At a charge of −1, it has 4 S at 2.23 to 2.37 Å, where Ga had 4 S at 2.20 to 2.33 Å. At a charge of 0 the defect has the localised hole. 63% of its orbital is on one S, with 19% in all on two more S nearby. The first S's bond to Ga, of 2.16 Å, lengthens by 0.10 Å, and its bond to Zn, of 2.23 Å, lengthens by 0.07 Å. Farther out, one S at 3.82 Å moves most, by 0.30 Å.", "At a charge of 0 the defect can capture an electron from the conduction-band bottom, which frees 2.13 eV. The atoms then move, by 3.2 amu^½ Å in mass-weighted distance, and give 0.42 eV to phonons, so the emission peaks at 1.72 eV. Of that relaxation, 0.09 eV is the correction for the cell's size, mostly for the ions' polarisation beyond it. The motion and its forces are only those within the cell. By the forces that set off that motion, the phonons' mean energy is 33 meV, and so the Huang–Rhys factor is 12. That makes the band 0.28 eV wide at half its height in the cold, and 0.37 eV at 300 K. The two states' parabolas cross 1.8 eV up, which is the classical barrier to capture without light. Any error in HSE06's gap passes into these energies. Stiff modes rule the phonons' mean energy, so the Huang–Rhys factor is a lower bound. In our tests in GaN, this method's emission peaks were 0.15 to 0.9 eV too low.", "With the Fermi level less than 1.17 eV below the conduction-band bottom its energy is below zero, so it would form until it had pushed the Fermi level back.", "Only the nearest neighbours are listed, so longer bonds may be left out. HSE06 often makes so wide a gap too narrow, by a few tenths of an eV or, in the widest, by over 2 eV, so levels may lie further from one edge or both than is given, and one just inside the true gap may be missed. The edges' error also passes into the formation energies of charged states, and of those with a shallow or localised carrier."]}, "run_times": {"this_property": ["Our DFT code, r²SCAN single point (30 atoms, 32 k-points): 25 s on 4 vCPUs (AMD EPYC).", "Our DFT code, HSE06 single point with band energies (30 atoms, 32 k-points, bands at 2 k-points): 3.2 min on 32 vCPUs (AMD EPYC).", "Our DFT code, r²SCAN single point with band energies (30 atoms, 50 k-points, bands at 4 k-points): 13 s on 16 vCPUs (AMD EPYC).", "Our DFT code, r²SCAN DFPT Γ-point phonons, permittivity and Born charges with their ground state (30 atoms, 50 k-points, further k-points of its own for the field's response): 4.8 min on 16 vCPUs (AMD EPYC).", "pydefect, finite-size charge corrections, 18 runs: 2 to 3 s each on 4 vCPUs, summing to 43 s.", "Its runs, timed or not, include those on the perfect crystal, and any on an element, but not those behind its hull of competing phases."]}}